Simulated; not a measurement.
{"formula": "Pt2Zn3Ge2", "space_group": "P6_3/mmc", "property": "Bader charges", "method": {"name": "r²SCAN, with Bader's analysis of the density", "program": "our DFT code", "known_error": "In our tests on over 100 crystals, our DFT code's and VASP's mean charges of an element differed by 0.01 e in the median, and by about 0.3 e at most, in perchlorates, where our DFT code's match a calculation with all the electrons."}, "notes": ["Sites are numbered by element in the order of the structure's list, and are given only where an element's atoms differ by 0.05 e or more.", "A Bader charge is not an oxidation state: in a salt it's usually smaller, and in an alloy it also counts how the atoms share the space.", "Our own script averages the atoms' charges, and gives any maximum of the density on a bond between two like atoms of a non-metal or metalloid to those atoms.", "Electrons between the atoms, as in an electride, count as an atom's unless the density has a maximum there.", "The values leave out spin–orbit coupling."], "structure": {"cell": {"a": 4.213, "c": 15.049}, "sites": [["Pt", "2a", 0, 0, 0], ["Pt", "2c", "1/3", "2/3", 0.25], ["Zn", "2d", "1/3", "2/3", 0.75], ["Zn", "4e", 0, 0, 0.1667], ["Ge", "4f", "1/3", "2/3", 0.0694]], "relaxed_in": "r²SCAN", "starting_structure": "a calculated one, made by putting other elements into a structure from the Materials Project or the Crystallography Open Database and relaxing it with the learned potential PET-OMat"}, "values": {"mean_charges_e": {"Pt": -1.1, "Zn": 0.48, "Ge": 0.38}, "charges_of_unlike_sites_e": {"Pt1": -0.98, "Pt2": -1.21, "Zn1": 0.44, "Zn2": 0.5}, "mean_basin_volumes_Å3": {"Pt": 21.5, "Zn": 12.6, "Ge": 17.5}}, "ground_state": {"method": "r²SCAN", "program": "our DFT code", "energy_above_hull_meV_per_atom": 53, "magnetic_order": "none"}, "run_times": {"this_property": ["Our DFT code, r²SCAN single point with Bader charges (14 atoms, 576 k-points): 57 s on 4 vCPUs (AMD EPYC)."]}}